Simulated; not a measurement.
{"material": "amorphous SiO₂/largely crystalline HfO₂ with an oxide layer of Ho, at 3.6×10¹⁴ cations/cm²", "family": "thinner and thicker dipole layers between amorphous silica and largely crystalline hafnia", "design": {"dopant": "Ho", "codopant": null, "share": 50, "cations": 4}, "added_cations_1e14_per_cm2": {"Ho": 3.63}, "method": "Learned potentials made this structure. NEP89 quenched the two films, and PET-MAD relaxed them, and then, with every mass set to 25 u, melted the middle of the stack at 5000 K, held it at 3200 K for 4.5 ps, cooled it to 1400 K in 9 ps and then to 100 K, and relaxed it. r²SCAN in our DFT code at 500 eV (PAW, Γ point, dipole correction) then relaxed it for up to 12 steps, towards 0.12 eV/Å. Atoms tagged 0 stayed where the potentials put them, and those tagged 2 moved as one body. The undoped stacks' and crystalline oxides' values were calculated beforehand in our DFT code, with the same PAW files. A threshold shift is the vacuum step of a blank, which is the same stack with a layer of HfO₂, less this stack's. The learned potential is poor for open 4f shells, so it melted Y in place of Ho, and only the DFT relaxation tells the two apart. There Ho is trivalent, with its 4f electrons held in the core, so their levels are left out of the gap. The blank's layer has as many cations as this one. What HSE06 adds to the blank is taken from a blank with eight. No cell was tested for whether bonds still join the silica to the hafnia.", "check_against_measurements": "At this dose the method failed its check. With La, Al and Y, mean shifts from the blank were 0.165 V off, where predicting no shift gives 0.166, though the three came out in the measured order. From the stack with no layer, which wasn't the check's zero, they were 0.05 V off. The measured values were interpolated or scaled from other doses, and the other elements and quantities are unchecked at this one. No measured shift was compared for Ho.", "limits": "There is no silicon channel, gate metal or fixed charge, and the layer was put at the interface by hand. The potentials have no explicit long-range electrostatics. PET-MAD's energies favour large dipoles more than r²SCAN's do, so it probably exaggerates differences between layers. The slab's free faces can set its gap. The melt's height is fixed by an assumed volume for each oxide, which the added thickness mostly repeats.", "note": "This is one small glass. Its step scatters from glass to glass by 0.6 to 1.2 V, depending on the layer, so only the mean of many is a prediction. A state's shares are as our DFT code divides it among the atoms, and another division would give other shares.", "caution": "Some of these results are doubtful; see the notes after them.", "zero_of_the_shifts": "The blank only adds HfO₂ to HfO₂, which should shift nothing, yet its vacuum step lies 0.21 ± 0.05 V from that of the stack with no layer, for an unknown cause. So the zero of these shifts is unsure by about that much, and those from the blank were mostly more negative than the measured ones. This layer's mean shift is negative from the blank and positive from the stack with no layer, so the calculation doesn't show which way it moves a threshold.", "threshold_shift_of_all_cells_V": {"mean": -0.063, "standard_error": 0.062, "cells": 128, "mean_from_the_stack_with_no_layer": 0.15}, "r2SCAN": {"vacuum_step_hafnia_less_silica_eV": -0.451, "slab_gap_eV": 3.91, "highest_filled_state_shares": {"O": 0.95, "Si": 0.0, "Hf": 0.05, "Ho": 0.0}, "lowest_empty_state_shares": {"O": 0.61, "Si": 0.14, "Hf": 0.09, "Ho": 0.17}, "threshold_shift_V": -0.31, "largest_force_left_eV_per_angstrom": 0.11, "dopants": {"Ho": {"effective_coordination_number": 4.43, "oxygen_bond_angstrom": 2.2, "share_of_its_oxygens_on_Si": 0.76, "share_of_its_oxygens_on_Hf": 0.53}}, "Si_O_Si_bridges": 38, "oxygens_on_one_Si": 20, "O_O_bonds": 0}, "structure_from_the_learned_potentials": {"cell_angstrom": [10.5, 10.5, 28.0], "elements": "O Si O O O Si Si Si Si O O Si O O Si O O Si O O O Si O O O O O Si Si Si O O O O O Si O Si O Si O O O Si Si O O O Si Si O O Si O Si O O O O O O Si O O Si O O O O O O Si Hf O O Hf O Hf O Hf O O Hf O Hf O O O O O Hf Hf Hf O O Hf O O O Hf O Hf O Hf O O O O Hf Hf Hf Hf O Hf O O O Hf O O O O O Hf O Hf O O O O Hf O O O O Hf O O O O O Hf O O O Ho O Ho O O O Ho Ho O", "tags": "0001011010000111101011011110001101000101110000011001111010000110010101112222112111222211111122212211222211112211122221122121221111122111212222111111111111", "positions_angstrom": [[9.705, 2.914, 5.415], [5.353, 4.503, 6.825], [2.316, 9.972, 5.939], [5.828, 3.616, 10.8], [0.91, 6.389, 7.755], [0.201, 8.128, 10.896], [6.456, 9.427, 11.134], [0.956, 6.766, 6.156], [4.498, 5.785, 15.141], [6.154, 0.969, 8.021], [7.594, 1.298, 5.853], [10.492, 2.656, 8.565], [0.578, 3.699, 7.469], [7.332, 8.797, 9.918], [4.443, 2.64, 10.983], [1.434, 7.356, 10.084], [2.477, 10.489, 10.407], [9.18, 1.547, 6.191], [5.275, 10.152, 10.274], [6.654, 5.392, 6.446], [9.293, 2.194, 12.206], [2.77, 0.299, 12.008], [1.204, 1.643, 8.943], [1.415, 0.696, 12.756], [0.479, 8.159, 12.471], [7.282, 10.479, 12.0], [0.684, 4.174, 11.928], [7.882, 5.614, 7.452], [3.874, 9.891, 6.476], [2.011, 6.292, 8.941], [3.74, 4.352, 14.863], [6.741, 6.144, 10.288], [5.508, 2.968, 6.308], [2.478, 5.862, 12.377], [10.183, 0.298, 5.842], [0.75, 9.684, 6.405], [4.953, 0.424, 5.773], [7.868, 7.322, 9.701], [9.308, 1.839, 7.79], [2.096, 4.668, 11.328], [0.064, 9.685, 10.357], [3.327, 3.658, 11.491], [0.666, 5.363, 5.333], [6.073, 1.426, 6.455], [3.725, 6.947, 6.638], [9.153, 5.271, 6.607], [5.13, 4.514, 8.446], [2.108, 4.91, 9.727], [9.667, 3.594, 11.501], [10.303, 4.247, 6.148], [4.221, 5.457, 6.181], [9.885, 3.345, 9.89], [1.144, 0.027, 9.423], [5.966, 8.135, 12.005], [6.327, 4.637, 9.596], [3.804, 10.355, 8.04], [4.11, 1.441, 12.13], [2.442, 7.147, 5.702], [4.506, 8.368, 6.401], [0.769, 9.697, 8.038], [0.193, 8.203, 5.939], [7.999, 8.651, 14.986], [8.309, 7.216, 14.347], [7.91, 7.113, 8.102], [4.909, 0.551, 8.99], [3.24, 9.475, 12.831], [7.689, 4.542, 8.673], [4.3, 1.952, 9.55], [3.37, 6.848, 8.235], [6.76, 2.075, 14.062], [9.268, 7.257, 10.55], [0.862, 2.157, 15.244], [0.997, 6.571, 22.229], [0.988, 2.568, 20.661], [0.996, 5.094, 20.845], [4.494, 1.317, 22.241], [9.764, 8.966, 19.043], [2.984, 10.265, 16.943], [2.746, 5.42, 22.661], [1.008, 2.559, 18.621], [10.092, 6.772, 17.901], [0.413, 5.515, 15.514], [6.244, 3.98, 21.135], [6.246, 0.168, 22.667], [0.993, 1.313, 22.24], [7.992, 10.347, 20.846], [6.502, 9.248, 14.85], [2.78, 3.639, 19.041], [2.834, 9.118, 18.955], [0.489, 3.04, 16.615], [6.462, 4.422, 17.284], [4.363, 2.345, 18.536], [7.995, 6.569, 22.231], [4.491, 7.817, 20.653], [0.994, 10.349, 20.839], [9.755, 4.997, 17.121], [2.743, 2.61, 22.615], [7.99, 2.57, 20.655], [5.969, 3.796, 19.017], [8.943, 1.737, 16.841], [6.247, 7.86, 22.609], [7.994, 1.318, 22.239], [4.496, 10.345, 20.852], [2.744, 3.978, 21.139], [4.282, 8.587, 16.858], [9.052, 9.757, 14.328], [10.088, 4.057, 18.85], [6.288, 8.52, 18.66], [6.244, 9.232, 21.137], [9.744, 9.234, 21.125], [8.225, 1.042, 13.376], [1.852, 5.113, 14.305], [7.303, 0.814, 16.879], [4.495, 6.564, 22.236], [2.738, 7.862, 22.606], [9.737, 2.614, 22.617], [7.99, 7.82, 20.646], [1.053, 8.037, 18.364], [2.539, 1.386, 18.023], [9.746, 5.425, 22.659], [4.494, 5.093, 20.846], [5.512, 6.053, 13.883], [9.745, 7.865, 22.596], [4.179, 7.573, 18.514], [4.491, 2.566, 20.656], [2.743, 9.231, 21.131], [4.442, 0.314, 15.631], [1.563, 3.159, 14.232], [8.075, 8.651, 16.649], [7.827, 5.872, 17.75], [8.243, 7.765, 18.456], [9.746, 0.17, 22.657], [6.245, 5.418, 22.659], [10.06, 1.2, 18.31], [2.519, 6.62, 18.317], [6.015, 9.81, 16.804], [2.74, 0.168, 22.66], [5.098, 2.994, 16.719], [7.994, 5.097, 20.844], [0.997, 7.819, 20.642], [6.242, 2.611, 22.61], [9.743, 3.982, 21.14], [4.875, 0.462, 18.139], [9.815, 1.609, 14.947], [1.757, 0.838, 15.503], [0.832, 9.593, 14.107], [5.169, 5.892, 16.617], [7.398, 6.274, 12.723], [3.205, 6.757, 14.798], [8.222, 3.617, 16.619], [8.6, 4.702, 11.942], [4.008, 7.54, 12.826], [4.73, 2.153, 14.669], [1.39, 8.984, 16.606]]}, "structure_after_r2SCAN": {"cell_angstrom": [10.5, 10.5, 28.0], "elements": "O Si O O O Si Si Si Si O O Si O O Si O O Si O O O Si O O O O O Si Si Si O O O O O Si O Si O Si O O O Si Si O O O Si Si O O Si O Si O O O O O O Si O O Si O O O O O O Si Hf O O Hf O Hf O Hf O O Hf O Hf O O O O O Hf Hf Hf O O Hf O O O Hf O Hf O Hf O O O O Hf Hf Hf Hf O Hf O O O Hf O O O O O Hf O Hf O O O O Hf O O O O Hf O O O O O Hf O O O Ho O Ho O O O Ho Ho O", "tags": "0001011010000111101011011110001101000101110000011001111010000110010101112222112111222211111122212211222211112211122221122121221111122111212222111111111111", "positions_angstrom": [[9.705, 2.914, 5.415], [5.353, 4.503, 6.825], [2.316, 9.972, 5.939], [5.784, 3.698, 10.796], [0.91, 6.389, 7.755], [0.262, 8.128, 10.931], [6.577, 9.535, 11.068], [0.956, 6.766, 6.156], [4.561, 5.994, 15.036], [6.154, 0.969, 8.021], [7.594, 1.298, 5.853], [10.492, 2.656, 8.565], [0.578, 3.699, 7.469], [7.385, 8.871, 9.821], [4.459, 2.667, 10.915], [1.442, 7.333, 10.071], [2.562, 10.492, 10.33], [9.18, 1.547, 6.191], [5.299, 10.159, 10.262], [6.654, 5.392, 6.446], [9.425, 2.297, 12.225], [2.899, 0.36, 11.911], [1.204, 1.643, 8.943], [1.559, 0.809, 12.63], [0.695, 8.105, 12.465], [7.44, 10.648, 11.796], [0.651, 4.444, 11.804], [7.882, 5.614, 7.452], [3.874, 9.891, 6.476], [2.011, 6.292, 8.941], [3.756, 4.58, 14.86], [6.728, 6.213, 10.251], [5.508, 2.968, 6.308], [2.707, 5.875, 12.162], [10.183, 0.298, 5.842], [0.75, 9.684, 6.405], [4.953, 0.424, 5.773], [7.898, 7.379, 9.686], [9.308, 1.839, 7.79], [2.129, 4.674, 11.22], [0.136, 9.681, 10.384], [3.214, 3.521, 11.408], [0.666, 5.363, 5.333], [6.073, 1.426, 6.455], [3.725, 6.947, 6.638], [9.153, 5.271, 6.607], [5.13, 4.514, 8.446], [2.174, 4.869, 9.618], [9.687, 3.68, 11.463], [10.303, 4.247, 6.148], [4.221, 5.457, 6.181], [9.902, 3.377, 9.862], [1.178, 0.028, 9.418], [6.115, 8.255, 11.976], [6.33, 4.685, 9.59], [3.804, 10.355, 8.04], [4.249, 1.45, 12.045], [2.442, 7.147, 5.702], [4.506, 8.368, 6.401], [0.769, 9.697, 8.038], [0.193, 8.203, 5.939], [8.368, 8.914, 14.675], [8.383, 7.439, 14.075], [7.91, 7.113, 8.102], [4.909, 0.551, 8.99], [3.333, 9.53, 12.746], [7.689, 4.542, 8.673], [4.322, 1.978, 9.487], [3.37, 6.848, 8.235], [6.847, 2.295, 13.815], [9.271, 7.321, 10.596], [1.143, 2.339, 14.961], [1.457, 6.817, 21.85], [1.449, 2.815, 20.282], [1.457, 5.34, 20.466], [4.955, 1.563, 21.862], [10.194, 9.237, 18.653], [3.381, 10.497, 16.645], [3.207, 5.667, 22.282], [1.513, 2.856, 18.253], [10.478, 6.957, 17.732], [0.496, 5.843, 15.191], [6.705, 4.227, 20.756], [6.707, 0.415, 22.289], [1.454, 1.56, 21.862], [8.453, 10.594, 20.468], [7.074, 9.899, 14.493], [3.26, 3.934, 18.662], [3.256, 9.355, 18.573], [0.894, 3.349, 16.294], [6.805, 4.717, 16.9], [4.818, 2.613, 18.192], [8.456, 6.816, 21.853], [4.952, 8.064, 20.275], [1.455, 10.595, 20.461], [10.023, 5.262, 16.844], [3.204, 2.857, 22.236], [8.45, 2.817, 20.276], [6.453, 4.042, 18.632], [9.368, 2.073, 16.777], [6.708, 8.106, 22.23], [8.455, 1.565, 21.86], [4.956, 10.592, 20.473], [3.205, 4.225, 20.76], [4.74, 8.844, 16.506], [9.512, 9.867, 14.01], [10.407, 4.202, 18.505], [6.71, 8.828, 18.37], [6.705, 9.478, 20.758], [10.204, 9.481, 20.746], [8.28, 1.104, 13.322], [1.956, 5.311, 14.087], [7.803, 1.051, 16.779], [4.956, 6.811, 21.857], [3.199, 8.109, 22.227], [10.198, 2.861, 22.238], [8.451, 8.066, 20.268], [1.47, 8.255, 18.04], [3.022, 1.644, 17.711], [10.206, 5.672, 22.28], [4.955, 5.34, 20.467], [5.588, 6.14, 13.763], [10.206, 8.112, 22.217], [4.629, 7.77, 18.131], [4.952, 2.813, 20.277], [3.204, 9.478, 20.752], [4.836, 0.574, 15.365], [1.699, 3.368, 13.877], [8.385, 8.861, 16.315], [8.151, 6.186, 17.365], [8.653, 8.039, 18.138], [10.207, 0.417, 22.278], [6.706, 5.665, 22.281], [10.681, 1.398, 18.013], [2.936, 6.871, 17.942], [6.434, 10.135, 16.532], [3.201, 0.415, 22.281], [5.483, 3.27, 16.355], [8.455, 5.344, 20.465], [1.458, 8.066, 20.264], [6.702, 2.858, 22.231], [10.204, 4.229, 20.761], [5.331, 0.731, 17.839], [10.099, 1.734, 14.886], [2.188, 1.134, 15.224], [1.181, 9.67, 14.003], [5.333, 6.179, 16.464], [7.441, 6.352, 12.61], [3.323, 6.987, 14.569], [8.541, 3.9, 16.264], [8.552, 4.739, 11.819], [4.112, 7.608, 12.597], [4.848, 2.408, 14.421], [1.785, 9.206, 16.253]]}, "notes_on_the_results": {"known_limit": "Where our DFT code holds a lanthanide's 4f shell in the core, it uses pslibrary's PAW files with an added f projector. That projector was set by agreement with VASP, so a repeat in VASP isn't wholly independent. "}, "run_times": ["melt and quench of 2 cells with the learned potential PET-MAD, 64 runs (154 atoms): 1,901 to 5,498 s each on 4 vCPUs (AMD EPYC, Intel Xeon).", "r²SCAN relaxation in our DFT code, 128 runs (154 atoms): 103 to 530 s each on 16 vCPUs (AMD EPYC, Intel Xeon).", "HSE06 single point in our DFT code, 4 runs (154 atoms): 610 to 1,066 s each on 16 vCPUs (AMD EPYC, Intel Xeon)."]}